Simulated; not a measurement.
{"formula": "Ag2CdSiSe2S2", "space_group": "C2", "property": "lattice thermal conductivity", "of": {"temperature_K": 600}, "method": {"name": "the phonons' Boltzmann equation with three-phonon, four-phonon and isotope scattering, and wave-like tunnelling between branches, on forces from r²SCAN", "program": "The DFT code, phono3py 4.13 and FourPhonon 1.3, with our own scripts for the force constants", "known_error": "In our tests near 300 K, some in PBEsol, crystals that were too anharmonic for this method or had imaginary modes came out at 0.3 to 4 times the measured value."}, "notes": ["Se and S are ordered here on sites with like surroundings, over which a real sample may mix them at random. The conductivity is the ordered model's. Scattering by disorder is left out, so the disordered alloy's may be several times lower, above all where it mixes unlike masses.", "Wavevectors q are in the reciprocal axes of the conventional cell.", "The remaining notes are on the crystal's structure and ground state.", "r²SCAN puts Cu's and Ag's filled d levels too high, so such a compound's gap is typically 0.6 to 1.1 eV too narrow, and can close."], "caution": "Some of these results are doubtful; see the notes after them.", "structure": {"cell": {"a": 13.061, "b": 5.675, "c": 5.685, "beta": 115.06}, "sites": [["Ag", "4c", 0.2498, 0, 0.2875], ["Cd", "2a", 0, 0.5184, 0], ["Si", "2b", 0, 0.0255, 0.5], ["Se", "4c", 0.1207, 0.7959, 0.8344], ["S", "4c", 0.1065, 0.2337, 0.3819]], "relaxed_in": "r²SCAN", "starting_structure": "a calculated one from the Open Quantum Materials Database"}, "values": {"conductivity_W_per_m_K": null}, "ground_state": {"method": "r²SCAN", "program": "dft", "energy_above_hull_meV_per_atom": 33, "magnetic_order": "none"}, "notes_on_the_results": {"notes": ["The conductivity isn't settled, since in displacements as large as thermal motion's at 600 K the cubic forces are 31.1% of the harmonic ones, and we trust force constants of the lattice at rest only up to 30%. The fitted force constants give no imaginary phonon.", "Its phonons' widths are on average 19.3% of their frequencies, counting none as over 100%, where we trust this perturbation theory only up to 8%. Without four-phonon scattering, whose calculated rates are unsure once they are so high, the mean width would be 10.8%. The solution itself came to 0.34 W/(m K), as a mean over directions. That and the figures below may be far off, and count as no values. In our tests, crystals that were too anharmonic mostly came out at 0.4 to 0.9 times their measured conductivities, but CuI at 4 times. The force constants were fitted to the forces in 178 randomly displaced supercells, with Born charges found by perturbation theory with r²SCAN.", "By direction, the solution came to 0.33 W/(m K) along a, 0.33 along b and 0.37 along c.", "The heat capacity is 1.70 MJ/(m³ K). In displacements as large as classical thermal motion's, the cubic forces are 31% of the harmonic ones. The strongest bonds set that figure, which says little of a loosely held atom. Over all the modes, most of which carry little heat, the phonons' widths are on average 19.3% of their frequencies, and would be 10.8% without four-phonon scattering. Four-phonon collisions make 44% of the scattering of those that carry the heat.", "Half of the heat is carried by phonons below 22 cm⁻¹, and nine tenths below 97, in a spectrum that reaches 515 and whose widest gap runs from 301 to 395. Half is carried by free paths of over 2.3 nm, in modes that hold 0.52% of the heat capacity. Half is carried by phonons that are faster than 1.4 km/s, and half by those that live longer than 1.6 ps. These medians follow whichever modes still carry the heat, so more scattering can raise them.", "By frequency, in steps of 50 cm⁻¹ from zero, the shares of the heat are 70, 21, 1, 3, 1, 0, 0 and 0%, with 5% above 400. By branch, counted from the lowest at each wavevector, the first 6 carry 24, 23, 15, 3, 4 and 4%, and the other 18 together 27%.", "These are the 8 modes with the largest shares of the heat on this mesh of 1,210 wavevectors, each with its number of equivalent wavevectors, its frequency, speed and lifetime, and their joint share: branch 1 at q = (1/5, 0, −1/11), ×2, 9 cm⁻¹, 1.6 km/s, 29 ps, 4.0%; branch 1 at q = (0, 0, 1/11), ×2, 10 cm⁻¹, 1.7 km/s, 24 ps, 3.9%; branch 3 at q = (1/5, 0, 0), ×2, 20 cm⁻¹, 3.3 km/s, 5.8 ps, 3.4%; branch 3 at q = (0, 0, 1/11), ×2, 22 cm⁻¹, 3.4 km/s, 5.4 ps, 3.3%; branch 2 at q = (0, 1/11, 0), ×2, 12 cm⁻¹, 2.0 km/s, 16 ps, 3.3%; branch 2 at q = (0, 0, 1/11), ×2, 12 cm⁻¹, 1.9 km/s, 14 ps, 2.9%; branch 1 at q = (1/5, 0, 0), ×2, 9 cm⁻¹, 1.7 km/s, 17 ps, 2.4%; branch 2 at q = (1/5, 1/11, −1/11), ×4, 14 cm⁻¹, 1.9 km/s, 6.8 ps, 2.3%. The modes nearest Γ also stand for the longer waves that the mesh misses, so their shares, and those of the lowest frequencies, depend on the mesh. The four-phonon rates are sampled at random, so the lifetime and share of a mode that is scattered mostly that way can be far off.", "It would be 38% higher without four-phonon scattering, the same with one isotope of each element, and the same by relaxation times, which treat every collision as resisting the flow. Tunnelling between modes gives 64% of it, or 0.22 W/(m K), which is left out of the shares of the heat above. Our own correction for the longest sound waves, which phono3py's mesh samples poorly, gives 6% of the conductivity. In grains of 100 nm, whose walls scatter every phonon, it is 0.33 W/(m K), or 97% as much. Of the heat in those grains, tunnelling aside, half is carried below 28 cm⁻¹ and nine tenths below 146, and the lowest three branches carry 58%. With the bulk crystal's tunnelling, the conductivity within such a grain is 0.31 W/(m K) along a, 0.32 along b and 0.35 along c. Tunnelling isn't calculated again for the mean values without four-phonon scattering, with one isotope of each element and in grains, but is held at 0.22 W/(m K).", "By the fitted force constants, the lowest optical mode at Γ is 32 cm⁻¹, with 43% of its kinetic energy on Ag, 36% on Cd and 15% on Se; and the lowest mode of the waves that double the cell, at q = (1, 0, 1/2), is 18 cm⁻¹, with 64% of its kinetic energy on Ag, 19% on Se and 14% on Cd. Under 40 cm⁻¹ the fit can be off by tens of cm⁻¹, and can hide a weak instability.", "At 600 K its phonons are strongly damped. Heat then also shifts their frequencies, which is left out, and can change the value by a third or more.", "A separate calculation of its harmonic spectrum, by frozen waves, found no imaginary mode at its own wavevectors."]}, "run_times": {"this_property": ["Drawing of randomly displaced supercells: 2 s on 4 vCPUs (AMD EPYC).", "r²SCAN single point, 96 runs: from 7 s (32 atoms, 12 k-points) to 28 s (40 atoms, 16 k-points) on 16 vCPUs (AMD EPYC), summing to 23 min.", "r²SCAN single point, 86 runs: from 15 s (24 atoms, 9 k-points) to 37 s (32 atoms, 9 k-points) on 4 vCPUs (AMD EPYC), summing to 38 min.", "r²SCAN DFPT permittivity and Born charges with their ground state (8 atoms, 128 k-points, further k-points of its own for the field's response): 66 s on 16 vCPUs (AMD EPYC).", "phono3py and FourPhonon, phonon Boltzmann transport with three-phonon scattering and randomly sampled four-phonon processes, after a fit of force constants to given forces (8 atoms, 1,210 three-phonon q-points): 4.2 min on 16 vCPUs (AMD EPYC).", "Together these used 10 vCPU-hours."]}}